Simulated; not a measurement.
{"formula": "SrCa2WN4", "space_group": "Pbca", "property": "relaxed structure and formation energy", "method": {"name": "r²SCAN", "program": "dft", "known_error": "On compounds other than oxides and halides in our tests, it missed measured formation enthalpies by 0.06 eV per atom and volumes by 1.6% on average. Its competing phases and elements may have used any of our builds. Put on one zero, their energies agreed within 0.13 meV per atom in nine of ten, but about one magnetic run in fifty ended in another state."}, "notes": ["A learned potential took the relaxation's first steps, and DFT finished it. No distortion of lower symmetry was looked for, except any that an order of spins or orbitals brings, so the crystal may be unstable against one.", "The values with spin–orbit coupling rest on a further run, with no atom moved. All the others leave it out.", "The hull is built from a list of measured and predicted phases of these elements, in the same method. Most of those were relaxed by a learned potential and then loosely by DFT, which in a few left the potential's cell as it was.", "In our tests the cohesive energies of 22 transition metals missed by 0.4 eV per atom on average, and a compound carries its elements' errors in proportion.", "A label such as Ca1 counts that element's sites, in the structure's order.", "The formation energy is relative to fcc Sr (ferromagnetic in r²SCAN, unlike the real metal; the moments lower that metal by about 8 meV per Sr atom), fcc Ca, bcc W and N₂ molecules.", "Our list of phases has no other structure of this formula, so none was compared.", "The gap in r²SCAN is typically 20 to 30% too narrow, by our tests."], "values": {"formation_energy_eV_per_atom": -1.254, "energy_above_hull_meV_per_atom": 0, "cohesive_energy_eV_per_atom": 5.39, "band_gap_eV": 3.03, "gap_is_direct": false, "least_direct_gap_eV": 3.04, "density_g_per_cm3": 5.08, "volume_Å3_per_atom": 16.67, "magnetic_order": "none", "formation_energy_with_spin_orbit_eV_per_atom": -1.248, "band_gap_with_spin_orbit_eV": 3.02, "least_direct_gap_with_spin_orbit_eV": 3.04, "dimensions_of_bonding": 3, "is_polar": false, "nearest_neighbours_Å": {"W–N": 1.86, "Ca–N": 2.36, "Sr–N": 2.57}, "neighbours": {"Sr": "8 N at 2.57 to 3.37 Å and 2 W at 3.29 and 3.35 Å", "Ca1": "6 N at 2.36 to 2.93 Å", "Ca2": "6 N at 2.40 to 2.86 Å", "W": "4 N (1 at 1.86 and 3 at 1.87 Å) [WN₄ tetrahedron]", "N1": "1 W at 1.87 Å, 3 Ca (1 at 2.47, 1 at 2.65 and 1 at 2.66 Å) and 2 Sr at 2.71 and 3.01 Å", "N2": "1 W at 1.87 Å, 3 Ca (1 at 2.38, 1 at 2.46 and 1 at 2.86 Å) and 2 Sr at 2.71 and 3.37 Å", "N3": "1 W at 1.87 Å, 3 Ca (1 at 2.36, 1 at 2.50 and 1 at 2.56 Å) and 2 Sr at 2.70 and 3.32 Å", "N4": "1 W at 1.86 Å, 3 Ca (1 at 2.40, 1 at 2.64 and 1 at 2.93 Å) and 1 Sr at 2.57 Å"}, "shortest_distances_of_other_pairs_Å": {"Ca–W": 3.1, "Ca–Ca": 3.3, "Sr–Ca": 3.53}, "lowest_mixture_of_other_formulas": [{"formula": "Ca3WN4", "space_group": "Pmn2_1", "share_of_atoms": 0.667, "formation_energy_eV_per_atom": -1.278, "structure_is_from": "OQMD"}, {"formula": "Sr3WN4", "space_group": "C2/c", "share_of_atoms": 0.333, "formation_energy_eV_per_atom": -1.183, "structure_is_by_analogy": true}], "energy_above_that_mixture_meV_per_atom": -7}, "measured": ["Measured at an unlisted temperature: a = 9.344 Å, b = 11.318 Å and c = 10.177 Å (Zeitschrift für Naturforschung B 50, 213, 1995; COD 7222546). The relaxed volume is 0.9% smaller. In the measured cell, the relaxed fractional coordinates put every atom within 0.07 Å of its measured place.", "Measured: volume 16.82 Å³/atom (diffraction)."], "structure": {"cell": {"a": 9.284, "b": 11.32, "c": 10.15}, "sites": [["Sr", "8c", 0.1881, 0.118, 0.2221], ["Ca", "8c", 0.0284, 0.1018, 0.6216], ["Ca", "8c", 0.1322, 0.6395, 0.533], ["W", "8c", 0.1913, 0.1118, 0.8983], ["N", "8c", 0.0535, 0.0042, 0.8385], ["N", "8c", 0.1056, 0.2309, -0.0014], ["N", "8c", 0.1829, 0.5268, 0.0063], ["N", "8c", 0.2068, 0.6738, 0.7566]], "relaxed_in": "r²SCAN", "before_relaxation": {"source": "a measured one from the Crystallography Open Database", "space_group": "Pbca", "cell": {"a": 9.344, "b": 11.318, "c": 10.177}, "sites": [["Sr", "8c", 0.1871, 0.1172, 0.2226], ["Ca", "8c", 0.0275, 0.1015, 0.6222], ["Ca", "8c", 0.1329, 0.6444, 0.5303], ["W", "8c", 0.1921, 0.1125, 0.8985], ["N", "8c", 0.0516, 0.0055, 0.8358], ["N", "8c", 0.1093, 0.2297, 0.0021], ["N", "8c", 0.1799, 0.531, 0.008], ["N", "8c", 0.2074, 0.677, 0.7589]]}}, "notes_on_the_results": {"notes": ["Through its 8 N, Sr shares faces with 4 Ca and 1 W, edges with 4 Ca and 2 W, and corners with 8 Sr, 4 Ca and 1 W. Through its 6 N, each Ca shares faces with 2 Sr and 1 Ca, edges with 2 Sr, 2 Ca and 2 W, and corners with 2 Sr, 5 Ca (Ca–N–Ca 98 to 174°) and 2 W. Through its 4 N, W shares a face with 1 Sr, edges with 2 Sr and 4 Ca, and corners with 1 Sr and 4 Ca.", "The relaxed crystal is itself among the listed phases, one from the Materials Project, and the Materials Project or the COD lists a sample in its space group.", "No moments survive from a start with parallel spins.", "The band gap is indirect, from Γ to a point near k = (0, 0.39, 0). At their nearest, the two edges' k-points lie 0.22 Å⁻¹ apart. The least direct gap lies at a point near k = (0, 0.25, 0). Here k is in the reciprocal axes of the conventional cell."]}, "run_times": {"relaxation_and_ground_state": ["The learned potential PET-MAD, first guess at the structure, which DFT may not use (64 atoms): 12 s on 4 vCPUs (Intel Xeon).", "r²SCAN single point, 2 runs (64 atoms): 27 s (54 k-points) and 38 s (12 k-points, spin-polarised) on 16 vCPUs (AMD EPYC).", "r²SCAN single point (64 atoms, 8 k-points): 43 s on 4 vCPUs (AMD EPYC).", "r²SCAN relaxation (64 atoms, 12 k-points, 5 steps): 35 s on 16 vCPUs (AMD EPYC).", "r²SCAN single point with band energies, 3 runs (64 atoms, 12 k-points): from 28 s (bands at 7 k-points) to 80 s (bands at 47 k-points) on 16 vCPUs (AMD EPYC), summing to 2.5 min.", "r²SCAN+SOC single point with band energies (64 atoms, 8 k-points, bands at 14 k-points): 1.9 min on 16 vCPUs (AMD EPYC).", "Together these used 1.7 vCPU-hours."]}}